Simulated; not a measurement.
{"formula": "TlIn2Sn2Cl7", "space_group": "C2/m", "property": "one free layer's structure and bands, and the energy to peel it off the crystal", "method": {"name": "r²SCAN+rVV10, with HSE06 for the gap that is marked so", "program": "dft", "known_error": "In our tests its exfoliation energies lay within the wide scatter of measurements for three crystals and 35% under the one measurement for a fourth, the gaps of 11 monolayers were on average a fifth narrower than tunnelling spectra give on a substrate (which itself narrows them), and the ionisation energies of three dichalcogenides were within 0.15 eV of the usual values on a substrate, so that with the narrow gaps their affinities came out 0.4 to 0.6 eV too large, while wide-gap BN's ionisation energy was 1.5 eV too small. Those tests were all without HSE06."}, "notes": ["Energies are for each Å² that the layer has in the crystal.", "Here k is in the reciprocal vectors of the layer's cell.", "The layer's other figures leave out spin–orbit coupling.", "The layer was relaxed with about 14 Å of vacuum between its images, keeping its symmetry, and wasn't tested for distortions or unstable vibrations. Its cell is converged to about 0.3% by its stress, with any steps made between relaxations in fixed cells.", "The space group and the ground state are the bulk crystal's, as are the sizes of the errors in the later notes, though their warnings about the method hold for the layer too.", "The remaining notes are on the crystal's structure and ground state.", "Without spin–orbit coupling, the gap in r²SCAN+rVV10 of a halide of Tl or Pb is typically about 10% too narrow.", "With spin–orbit coupling a gap in r²SCAN+rVV10 is usually too narrow, so it needn't be nearer the real one than the gap without."], "caution": "Some of these results are doubtful; see the notes after them.", "structure": {"free_layer": {"layer_group_in_its_standard_setting": "p112/m", "cell": {"a": 6.323, "b": 13.584, "gamma": 98.59}, "columns": ["element", "x", "y", "height_Å"], "atoms": [["Tl", 0.0, 0.0, 0.0], ["In", 0.158, 0.3591, 0.0], ["In", 0.842, 0.6409, 0.0], ["Sn", 0.3946, 0.7898, 0.0], ["Sn", 0.6054, 0.2102, 0.0], ["Cl", 0.1143, 0.8056, -1.727], ["Cl", 0.8858, 0.1944, -1.727], ["Cl", 0.2457, 0.5894, 0.0], ["Cl", 0.5, 0.0, 0.0], ["Cl", 0.7542, 0.4106, 0.0], ["Cl", 0.1143, 0.8056, 1.727], ["Cl", 0.8858, 0.1944, 1.727]], "relaxed_in": "r²SCAN+rVV10"}, "bulk_crystal": {"cell": {"a": 6.827, "b": 8.792, "c": 13, "beta": 97.69}, "sites": [["Tl", "2a", 0, 0, 0], ["In", "4i", 0.1293, 0, 0.3492], ["Sn", "4i", 0.4261, 0, 0.7861], ["Cl", "2b", 0, 0.5, 0], ["Cl", "4i", 0.2388, 0, 0.5808], ["Cl", "8j", 0.1512, 0.1963, 0.8126]], "relaxed_in": "r²SCAN+rVV10", "starting_structure": "a calculated one from the Alexandria database"}}, "values": {"exfoliation_energy_meV_per_Å2": 15.3, "exfoliation_energy_meV_per_atom": 112, "exfoliation_energy_without_relaxing_the_layer_meV_per_Å2": 19.1, "layer_band_gap_eV": 3.03, "layer_gap_is_direct": null, "layer_least_direct_gap_eV": 3.06, "layer_least_direct_gap_at": "k = (0.5, −0.5)", "layer_band_gap_hse06_eV": 3.42, "layer_band_gap_with_spin_orbit_eV": 2.8, "layer_ionisation_energy_eV": 5.94, "layer_electron_affinity_eV": 2.91, "layer_magnetic_order": "none", "layer_thickness_between_outermost_nuclei_Å": 3.45, "layer_strain_when_freed_percent": {"least": -7.6, "greatest": 4.5}, "layer_spacing_in_the_crystal_Å": 4.4, "shortest_contact_between_layers_Å": 3.08}, "ground_state": {"method": "r²SCAN+rVV10", "program": "dft", "energy_above_hull_meV_per_atom": 101, "magnetic_order": "none"}, "notes_on_the_results": {"notes": ["The layer's gap comes out indirect, with its valence top at k = (0.5, −0.5) and its conduction bottom at k = (0, 0.5), but by under 0.1 eV, too little for the method to settle.", "In HSE06, by the DFT code, at the same positions and without spin–orbit coupling, the layer's gap is 3.42 eV, direct or nearly so. The crystal's gap in HSE06 is 3.04 eV.", "In the DFT code's r²SCAN+rVV10, the layer's gap is 2.80 eV with spin–orbit coupling and 3.03 eV without.", "The shortest contact between the crystal's layers is Sn–Cl, which may be partly a chemical bond, unlike those in the van der Waals crystals of our tests."]}, "run_times": {"this_property": ["r²SCAN+rVV10 single point, 5 runs (12 atoms): from 18 s (56 k-points) to 39 s (8 k-points, cell with vacuum) on 4 vCPUs (Intel Xeon), summing to 2.3 min.", "r²SCAN+rVV10 single point, 6 runs (12 atoms, 56 k-points): 6 to 14 s each on 16 vCPUs (Intel Xeon), summing to 46 s.", "r²SCAN+rVV10 relaxation in a fixed cell, 9 runs (12 atoms, 8 k-points, cell with vacuum): from 9 s (5 steps) to 22 s (7 steps) on 16 vCPUs (Intel Xeon), summing to 2.2 min.", "r²SCAN+rVV10 single point with band energies, 4 runs (12 atoms, 8 k-points, cell with vacuum): from 21 s (bands at 32 k-points) to 24 s (bands at 25 k-points) on 16 vCPUs (Intel Xeon), summing to 90 s.", "HSE06 single point with band energies (12 atoms, 4 k-points, bands at 5 k-points, cell with vacuum): 27 s on 32 vCPUs (Intel Xeon).", "HSE06 single point with band energies (12 atoms, 30 k-points, bands at 4 k-points): 40 s on 16 vCPUs (Intel Xeon).", "r²SCAN+rVV10+SOC single point with band energies, 2 runs (12 atoms, 6 k-points, cell with vacuum): 35 s (bands at 12 k-points) and 39 s (with a search for the band edges over many further k-points) on 16 vCPUs (Intel Xeon).", "Together these used 2.1 vCPU-hours."]}}